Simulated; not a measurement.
{"formula": "Na3U2TiS6", "space_group": "C2/m", "property": "electric field gradients and quadrupole couplings", "method": {"name": "r²SCAN", "program": "dft", "known_error": "In our tests on 74 crystals, none a known magnet or with a U, 83 quadrupole couplings lay typically 10% from the measured ones, but small ones can be far off, and in four salts with nearly degenerate d orbitals Fe's Mössbauer splittings were mostly 1.6 to 3 times too large."}, "notes": ["The gradients are for atoms at rest. Vzz is the tensor's principal value of largest size. A coupling is the size of eQVzz/h, for the isotope's tabulated quadrupole moment Q (Stone, IAEA, INDC(NDS)-0833, 2021). A site's number counts its element's sites in the structure's order.", "Spin–orbit coupling is left out, which can move the gradients at and beside U. In our tests it moved some heavy elements' by next to nothing, and Bi's in Bi₂Se₃ by over half.", "The gradients are those of the magnetic state, whose order, uneven filling of the orbitals or slight distortion can give a site a gradient or an asymmetry that the structure's symmetry forbids. Where it makes a site's atoms differ, the largest is given. An NQR line leaves out the hyperfine field of that order, which would split it.", "The remaining notes are on the crystal's structure and ground state.", "A partly filled 5f shell has several states in r²SCAN, and a calculation can end in one that is up to 0.1 eV per atom above the lowest, with another gap and another ranking of the magnetic orders.", "The ground state's moments on uranium are the spins alone, without the orbital moments that spin–orbit coupling brings. The real moments on uranium, and their order, may be quite different, or they may vanish.", "r²SCAN puts the filled 5f levels of uranium too high and the empty ones too low, which can close a gap, and then makes its magnetic order unreliable.", "Without a U, r²SCAN can turn an insulating sulfide or selenide with moments into a metal, as r²SCAN did GaV₄S₈ in our tests, though most such metals had no gap in HSE06 either.", "r²SCAN can give a metal moments that are too large, or that the real one lacks, and can choose the wrong order."], "caution": "Some of these results are doubtful; see the notes after them.", "values": {"sites": {"Na1": {"Vzz_1e21_V_per_m2": 0.46, "asymmetry": 0.9, "Vzz_axis": "towards a neighbouring S", "isotope": "23Na", "quadrupole_coupling_size_MHz": 1.16, "highest_NQR_line_MHz": 0.652}, "Na2": {"Vzz_1e21_V_per_m2": -0.33, "asymmetry": 0.18, "Vzz_axis": "at 25° to its shortest bond (to S)", "isotope": "23Na", "quadrupole_coupling_size_MHz": 0.84, "highest_NQR_line_MHz": 0.422}, "U": {"Vzz_1e21_V_per_m2": null}, "Ti": {"Vzz_1e21_V_per_m2": -3.28, "asymmetry": 0.04, "isotope": "49Ti", "quadrupole_coupling_size_MHz": 19.6, "highest_NQR_line_MHz": 4.2}, "S1": {"Vzz_1e21_V_per_m2": 2.36, "asymmetry": 0.04, "isotope": "33S", "quadrupole_coupling_size_MHz": 3.96, "highest_NQR_line_MHz": 1.98}, "S2": {"Vzz_1e21_V_per_m2": 2.4, "asymmetry": 0.05, "isotope": "33S", "quadrupole_coupling_size_MHz": 4.03, "highest_NQR_line_MHz": 2.01}}}, "structure": {"cell": {"a": 6.761, "b": 11.718, "c": 7.02, "beta": 108.73}, "sites": [["Na", "2a", 0, 0, 0], ["Na", "4g", 0, 0.3338, 0], ["U", "4h", 0, 0.1669, 0.5], ["Ti", "2d", 0, 0.5, 0.5], ["S", "4i", 0.258, 0, 0.7247], ["S", "8j", 0.2346, 0.3414, 0.7269]], "relaxed_in": "r²SCAN", "starting_structure": "a calculated one from the Alexandria database"}, "ground_state": {"method": "r²SCAN", "program": "dft", "energy_above_hull_meV_per_atom": 27, "magnetic_order": "ferromagnetic", "kind_of_order_is_decided_in_this_method": false}, "notes_on_the_results": {"notes": ["In 10²¹ V/m², Vzz comes out as +8.61 (asymmetry 0.02) at U. That isn't given as a value, since the f shell may be partly filled, and this calculation can't be relied on for which of its orbitals are filled.", "At Ti, S1 and S2, a coarser mesh of k-points may change the gradient by up to a quarter, or by 0.04 × 10²¹ V/m² where it is small.", "Where the asymmetry is near 1, Vzz's sign and axis say little.", "The remaining notes are on the crystal's structure and ground state.", "The magnetic order is undecided, since the lowest states are too close to rank with confidence."]}, "run_times": {"this_property": ["r²SCAN single point with electric field gradients, 2 runs (12 atoms, spin-polarised): 2.5 min (360 k-points) and 3.2 min (768 k-points) on 16 vCPUs (Intel Xeon)."]}}